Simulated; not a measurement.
{"formula": "GeP", "space_group": "R3m", "property": "electric field gradients and quadrupole couplings", "method": {"name": "r²SCAN+rVV10", "program": "dft", "known_error": "These runs use's own PAW data, which differ from the ground state's."}, "notes": ["The gradients are for atoms at rest. Vzz is the tensor's principal value of largest size. A coupling is the size of eQVzz/h, for the isotope's tabulated quadrupole moment Q (Stone, IAEA, INDC(NDS)-0833, 2021). A site's number counts its element's sites in the structure's order."], "caution": "Some of these results are doubtful; see the notes after them.", "values": {"sites": {"Ge1": {"Vzz_1e21_V_per_m2": -1.06, "asymmetry": 0.0, "Vzz_axis": "along c (towards a neighbouring Ge)", "isotope": "73Ge", "quadrupole_coupling_size_MHz": 5.01, "highest_NQR_line_MHz": 0.835}, "Ge2": {"Vzz_1e21_V_per_m2": -1.29, "asymmetry": 0.0, "Vzz_axis": "along c (towards a neighbouring Ge)", "isotope": "73Ge", "quadrupole_coupling_size_MHz": 6.12, "highest_NQR_line_MHz": 1.02}, "P1": {"Vzz_1e21_V_per_m2": -5.03, "asymmetry": 0.0}, "P2": {"Vzz_1e21_V_per_m2": -4.89, "asymmetry": 0.0}}}, "structure": {"cell": {"a": 3.618, "c": 23.206}, "sites": [["Ge", "3a", 0, 0, 0], ["Ge", "3a", 0, 0, 0.1061], ["P", "3a", 0, 0, 0.2881], ["P", "3a", 0, 0, 0.4847]], "relaxed_in": "r²SCAN+rVV10", "starting_structure": "a calculated one from the Alexandria database"}, "ground_state": {"method": "r²SCAN+rVV10", "program": "dft", "energy_above_hull_meV_per_atom": 8, "magnetic_order": "none"}, "notes_on_the_results": {"notes": ["By Löwdin's projections in the DFT code, Ge1's p orbital along the axis of Vzz holds 0.89 electrons, and the two across it 0.82 each on average; Ge2's p orbital along the axis of Vzz holds 0.89 electrons, and the two across it 0.82 each on average. These counts move charge from anions to cations, so they compare only between sites with like neighbours, and to about 0.03 electron. In our tests an imbalance of under 0.2 electron followed the gradient poorly.", "At P1 and P2, a coarser mesh of k-points may change the gradient by up to a quarter, or by 0.04 × 10²¹ V/m² where it is small.", "The remaining notes are on the crystal's structure and ground state.", "The crystal lies 8 meV per atom above another structure of this formula, a measured one (COD 1562070) in space group C2/m.", "The ground state's bands, in r²SCAN+rVV10, touch or overlap only slightly, and that functional can close a real gap."]}, "run_times": {"this_property": ["r²SCAN+rVV10 single point with electric field gradients (4 atoms, 12,500 k-points): 2.5 min on 4 vCPUs (Intel Xeon).", "r²SCAN+rVV10 single point with electric field gradients on a coarser k-mesh as a check (4 atoms, 6,125 k-points): 33 s on 4 vCPUs (Intel Xeon).", "r²SCAN+rVV10 single point (4 atoms, 2,700 k-points): 32 s on 4 vCPUs (AMD EPYC).", "Together these used 14 vCPU-minutes."]}}